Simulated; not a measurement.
{"formula": "Y2Hf3Zn2", "space_group": "R3m", "property": "plasma frequency and Fermi velocity", "method": {"name": "r²SCAN", "program": "The DFT code and BoltzTraP2 26.3.1", "known_error": "In our tests on 28 metals, its plasma frequencies missed the measured ones by 13% in the median and were mostly too high, most of all in the magnets Fe and FeSn, at 1.7 and 2.6 times the measured."}, "notes": ["BoltzTraP2 interpolated the bands from 968 irreducible k-points. The sums over the Fermi surface are at 300 K, without spin–orbit coupling. The plasma frequency is Drude's, unscreened. All electrons are taken to have one mean free path λ, which isn't calculated. Correlations that make electrons heavier are left out."], "structure": {"cell": {"a": 4.958, "c": 22.068}, "sites": [["Y", "3a", 0, 0, 0], ["Y", "3a", 0, 0, 0.4347], ["Hf", "3a", 0, 0, 0.1762], ["Hf", "3a", 0, 0, 0.5779], ["Hf", "3a", 0, 0, 0.8462], ["Zn", "3a", 0, 0, 0.2993], ["Zn", "3a", 0, 0, 0.712]], "relaxed_in": "r²SCAN", "starting_structure": "a calculated one from the Open Quantum Materials Database"}, "values": {"plasma_frequency_eV": 1.9, "rms_fermi_velocity_1e5_m_per_s": 2.43, "resistivity_times_mean_free_path_1e-16_ohm_m2": 35.5, "lowest_plasma_frequency_eV": 1.5, "highest_plasma_frequency_eV": 2.07, "resistivity_times_mean_free_path_along_best_axis_1e-16_ohm_m2": 30.6, "resistivity_times_mean_free_path_along_worst_axis_1e-16_ohm_m2": 52.6}, "ground_state": {"method": "r²SCAN", "program": "dft", "energy_above_hull_meV_per_atom": 91, "magnetic_order": "none"}, "notes_on_the_results": {"notes": ["The plasma frequency is 2.07 eV in the ab plane and 1.50 along c, with a root mean square of 1.90. On their own k-mesh, these sums have 0.52 states per eV and atom at the Fermi level.", "The resistivity times λ is 30.6 × 10⁻¹⁶ Ω m² in the ab plane and 52.6 along c, with a harmonic mean of 35.5."]}, "run_times": {"this_property": ["r²SCAN single point with band energies, 2 runs (7 atoms, 320 k-points): 26 s (bands at 58 k-points) and 35 s (bands at 132 k-points) on 4 vCPUs (Intel Xeon).", "r²SCAN single point with band energies, 5 runs (7 atoms, 320 k-points): from 15 s to 37 s (both of those: bands at 320 k-points) on 16 vCPUs, summing to 2.0 min.", "BoltzTraP2, band interpolation and Boltzmann transport, 4 runs (7 atoms): from 3 s (5 bands, 132 irreducible k-points) to 9 s (6 bands, 968 irreducible k-points) on 4 vCPUs (AMD EPYC), summing to 21 s.", "Together these used 38 vCPU-minutes."]}}